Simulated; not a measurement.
{"formula": "Zn8Se7S", "space_group": "F-43m", "property": "point defect", "of": {"defect": "Li on Zn's site", "site": ["Zn", "16e", 0.6216, 0.6216, 0.6216]}, "method": {"name": "DD-RSH-CAM supercell at one k-point, with the atoms relaxed from where r²SCAN left them after a search in PBEsol, and corrected for its size, with r²SCAN's changes of energy in a larger supercell of 128 atoms", "program": "VASP 6.6.1, with our DFT code for the band gap and the permittivities, and pydefect 0.10.1 for the correction", "known_error": "Four deep acceptors' levels were 0.4 to 1.2 eV deeper than measured; those tests had no larger supercell and no relaxation in the hybrid."}, "notes": ["An element's sites are numbered in the order in which the structure lists them.", "The remaining notes are on the crystal's structure and ground state.", "The gap in r²SCAN is typically 20 to 30% too narrow, by our tests."], "caution": "Some of these results are doubtful; see the notes after them.", "structure": {"cell": {"a": 11.264}, "sites": [["Zn", "16e", 0.1252, 0.1252, 0.1252], ["Zn", "16e", 0.6216, 0.6216, 0.6216], ["Se", "4a", 0, 0, 0], ["Se", "24g", 0.5006, 0.25, 0.25], ["S", "4b", 0.5, 0.5, 0.5]], "relaxed_in": "r²SCAN", "starting_structure": "an ordered model of a disordered alloy, made by putting other elements into a structure from the Materials Project or the Crystallography Open Database and relaxing it with the learned potential PET-OMat"}, "values": {"stable_charges": null, "transition_levels": null}, "ground_state": {"method": "r²SCAN", "program": "our DFT code", "energy_above_hull_meV_per_atom": 5, "magnetic_order": "none"}, "notes_on_the_results": {"notes": ["Charges from +1 to −1 were calculated, in a supercell of 64 atoms whose images lie 11.3 Å apart. There, at one mean-value k-point, away from Γ, VASP relaxed 18 defect structures with PBEsol, and then, with r²SCAN, the best at each charge that the defect held. A relaxation stops, often at its first step in the second functional, once it is predicted to gain under 4 meV more in the first or 8 meV in the second, and that gain is counted. One that runs out of steps may have up to 50 meV left. The size correction (after Kumagai and Oba) uses a static permittivity of 9.4. Each of two sites of Zn had its own search through the charges. The numbers here are for the site Zn2, on which the defect costs least in r²SCAN, to within 0.05 eV, at a charge of −1.", "VASP then relaxed the perfect cell and three of the defect's structures in DD-RSH-CAM, on the same lattice. The perfect cell's atoms moved by up to 0.02 Å, which gained 0.03 eV, and the defect's structures were given the same moves beforehand. The valence-band top is the perfect cell's highest level, moved by r²SCAN's step from its k-point to the true top. The gap of 3.06 eV is DD-RSH-CAM's by our DFT code on r²SCAN's structure, less the 0.04 eV by which relaxing narrowed it at the cell's k-point. DD-RSH-CAM's share of exact exchange falls from 100% at short range to 16% at long range, which is the inverse of the crystal's electronic permittivity, and is half way between at 0.4 Å.", "With r²SCAN, VASP also relaxed the states that are stable or nearly so in a larger supercell, of 128 atoms whose images lie 15.9 Å apart, and corrected them likewise. That changed their energies by 0.00 eV at −1. DD-RSH-CAM wasn't run in that cell, and its energies at those charges are given the same changes.", "Its levels in DD-RSH-CAM aren't settled, since the perfect crystal itself gains 0.27 eV in that hybrid, on r²SCAN's lattice, by the distortion that the defect sets off.", "Counting from the valence-band top, the study from r²SCAN's energies, in HSE06's gap of 2.5 eV, has (0/−1) shallow, about 0.12 eV from the valence-band top by a hydrogen-like model.", "These further numbers aren't settled. By DD-RSH-CAM's own states, at +1, 0 and −1, (+1/−1) lies 0.51 eV above the valence-band top."]}, "run_times": {"this_property": ["Our DFT code, r²SCAN DFPT permittivity and Born charges with their ground state (16 atoms, 4×4×4 k-mesh, further k-points of its own for the field's response): 32 s on 16 vCPUs (AMD EPYC).", "Our DFT code, RPA@r²SCAN dielectric matrix at one q-point with its ground state (16 atoms, 1 k-point, 1,490 empty bands, 150 eV screening cutoff): 21 s on 16 vCPUs (AMD EPYC).", "Our DFT code, DD-RSH-CAM single point (16 atoms, 3×3×3 k-mesh): 41 s on 16 vCPUs (AMD EPYC).", "Our DFT code, DD-RSH-CAM's screened stand-in single point with band energies (16 atoms, 3×3×3 k-mesh, bands at 1 k-point): 57 s on 16 vCPUs (AMD EPYC).", "Our DFT code, r²SCAN single point (16 atoms, 3×3×3 k-mesh): 11 s on 4 vCPUs (AMD EPYC).", "Our DFT code, HSE06 single point with band energies (16 atoms, 3×3×3 k-mesh, bands at 1 k-point): 40 s on 16 vCPUs (AMD EPYC).", "Our DFT code, r²SCAN single point with band energies (16 atoms, 4×4×4 k-mesh, bands at 4 k-points): 17 s on 4 vCPUs (AMD EPYC).", "Our DFT code, r²SCAN DFPT Γ-point phonons, permittivity and Born charges with their ground state (16 atoms, 4×4×4 k-mesh, further k-points of its own for the field's response): 63 s on 16 vCPUs (AMD EPYC).", "pydefect, finite-size charge corrections, 19 runs: 2 to 3 s each on 4 vCPUs (AMD EPYC), summing to 41 s.", "Its runs, timed or not, include those on the perfect crystal, and the semilocal search for the defect's structures."]}}